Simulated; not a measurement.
{"formula": "Ca2SiS4", "space_group": "Pnma", "property": "Seebeck coefficient against doping and temperature", "of": {"carriers": "electrons"}, "method": {"name": "Boltzmann equation at a constant relaxation time, on r²SCAN's bands with spin–orbit coupling", "program": "The DFT code and BoltzTraP2 26.3.1", "known_error": "In our only tests with gaps over 1 eV in r²SCAN, on three oxides and TiCoSb, whose gaps reach 2.2 eV, it fell short of all 14 measured coefficients, typically by a third. Our checks add no k-points between the lines that a note describes, so a value can occasionally be off by several times what they show, above all where many bands cross near an edge, as in a supercell."}, "notes": ["Each mass is that of one parabolic band with as many electrons and the same conductivity or Seebeck coefficient.", "The values without an axis are for grains of all orientations side by side.", "While one sign of carrier conducts, the coefficient depends on how the relaxation time changes with energy, and not on its length. The second set of values has scattering in proportion to the density of states, which in doped crystals missed measurements by more, nearly always falling short, and sometimes had the wrong sign.", "The highest power factor is sought among the dopings of 10¹⁷ to 10²¹ per cm³ that give the coefficient the carriers' own sign, and leave the Fermi level within 0.5 eV of the gap.", "Doping only moves the Fermi level in the static crystal's bands, which is crude at 10²¹ per cm³. Phonon drag and polarons are left out, and whether the crystal can be so doped or so heated isn't calculated.", "The remaining notes are on the crystal's structure and ground state.", "The gap in r²SCAN is typically 20 to 30% too narrow, by our tests."], "caution": "The crystal's structure or ground state is in some doubt; see the notes after the results.", "values": {"net_doping_per_cm3": [1e+18, 1e+19, 1e+20, 1e+21], "seebeck_coefficient_microvolt_per_K": {"300 K": [-575, -377, -183, -38], "600 K": [-642, -444, -247, -78], "900 K": [-685, -487, -290, -111]}, "seebeck_coefficient_with_scattering_by_density_of_states_microvolt_per_K": {"300 K": [-556, -359, -171, -3], "600 K": [-618, -420, -222, -35], "900 K": [-652, -453, -255, -67]}, "seebeck_coefficient_by_axis_microvolt_per_K": {"a": {"300 K": [-536, -339, -150, -125], "600 K": [-674, -477, -293, -164], "900 K": [-766, -568, -376, -190]}, "b": {"300 K": [-576, -378, -183, -46], "600 K": [-646, -448, -252, -89], "900 K": [-693, -494, -298, -120]}, "c": {"300 K": [-577, -379, -184, -21], "600 K": [-636, -438, -239, -51], "900 K": [-669, -471, -273, -84]}}, "conductivity_over_relaxation_time_1e18_per_ohm_m_s": {"300 K": [0.026, 0.26, 2.6, 21], "600 K": [0.024, 0.24, 2.4, 20], "900 K": [0.022, 0.22, 2.2, 19]}, "conductivity_over_relaxation_time_by_axis_1e18_per_ohm_m_s": {"a": {"300 K": [0.0025, 0.024, 0.21, 2.6], "600 K": [0.0021, 0.021, 0.2, 3.2], "900 K": [0.0025, 0.025, 0.26, 3.6]}, "b": {"300 K": [0.04, 0.4, 4.0, 34], "600 K": [0.038, 0.38, 3.7, 33], "900 K": [0.035, 0.35, 3.5, 32]}, "c": {"300 K": [0.036, 0.36, 3.6, 27], "600 K": [0.033, 0.33, 3.3, 24], "900 K": [0.029, 0.29, 2.8, 21]}}, "fermi_level_above_the_conduction_band_bottom_eV": {"300 K": [-0.11, -0.05, 0.02, 0.2], "600 K": [-0.27, -0.15, -0.02, 0.19], "900 K": [-0.45, -0.27, -0.09, 0.17]}, "conductivity_mass_in_electron_masses": {"300 K": [1.1, 1.1, 1.1, 1.3], "600 K": [1.2, 1.2, 1.2, 1.4], "900 K": [1.3, 1.3, 1.3, 1.5]}, "seebeck_mass_in_electron_masses": {"300 K": [1.9, 1.9, 1.8, 1.3], "600 K": [1.6, 1.6, 1.5, 1.4], "900 K": [1.5, 1.5, 1.5, 1.4]}, "highest_power_factor_over_relaxation_time_1e10_W_per_m_K2_s": {"300 K": 8.7, "600 K": 17, "900 K": 26}, "doping_at_that_power_factor_per_cm3": {"300 K": 1e+20, "600 K": 3e+20, "900 K": 4e+20}, "seebeck_coefficient_at_that_power_factor_microvolt_per_K": {"300 K": -167, "600 K": -168, "900 K": -168}, "gap_of_these_bands_eV": 3.54}, "structure": {"cell": {"a": 13.585, "b": 8.19, "c": 6.218}, "sites": [["Ca", "4a", 0, 0, 0], ["Ca", "4c", 0.227, 0.25, 0.4828], ["Si", "4c", 0.4067, 0.25, 0.9055], ["S", "4c", 0.0532, 0.25, 0.7223], ["S", "4c", 0.4074, 0.25, 0.2455], ["S", "8d", 0.167, 0.5438, 0.2688]], "relaxed_in": "r²SCAN", "starting_structure": "a calculated one from the Materials Project"}, "ground_state": {"method": "r²SCAN", "program": "dft", "energy_above_hull_meV_per_atom": 0, "magnetic_order": "none"}, "notes_on_the_results": {"notes": ["The bands have a gap of 3.54 eV, against a gap of 3.54 eV without spin–orbit coupling.", "The sums count the calculated bands' states within 1.2 eV of the band edges, with BoltzTraP2's limit on the Fermi function's argument (fd._FD_XMAX) set to 60. For the second set, our script finds the mean squared velocity at each energy in bins of 0.005 meV, on up to eight randomly shifted k-meshes.", "BoltzTraP2 interpolated the bands from 333 k-points that symmetry leaves distinct, and misses further points near the edges by about 1 meV. The crystal's lattice planes lie up to 13.6 Å apart, so each k-point near a band edge was put on a line of 16 across the zone, at right angles to those planes. As a check, the sums were repeated with lines of half as many, and with a Fourier series that is smoother from one line to the next, each time with other random shifts. That changes the given tables of Seebeck coefficients and conductivities by 4% or less, with a coefficient's size taken as at least 86 μV/K and at most 500.", "The remaining notes are on the crystal's structure and ground state.", "Learned potentials relaxed some other structures of this formula and put them higher, and DFT didn't calculate them, so one may still be lower."]}, "run_times": {"this_property": ["r²SCAN+SOC single point with band energies, 3 runs (28 atoms, 18 k-points): from 30 s (bands at 18 k-points) to 77 s (bands at 50 k-points) on 16 vCPUs (AMD EPYC), summing to 2.8 min.", "r²SCAN+SOC single point with band energies, 2 runs (28 atoms, 18 k-points): 3.6 min (bands at 126 k-points) and 7.8 min (bands at 125 k-points) on 16 vCPUs (Intel Xeon).", "BoltzTraP2, band interpolation and Boltzmann transport, 3 runs (28 atoms, 29 bands): from 16 s (179 irreducible k-points) to 23 s (333 irreducible k-points) on 4 vCPUs (AMD EPYC), summing to 60 s.", "Together these used 3.9 vCPU-hours."]}}